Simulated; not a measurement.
{"formula": "C8H12BiCu2I5N4", "space_group": "P-1", "property": "band gap", "method": {"name": "HSE06, without phonons or spin–orbit coupling, but for the values that name the coupling", "program": "dft", "known_error": "In our tests on 56 compounds of Tl, Pb or Bi, HSE06 without spin–orbit coupling missed the measured gap by 0.5 eV on average, and was usually too wide."}, "notes": ["HSE06's band edges were sought on its k-mesh, at points where the ground state's bands lie at or near their edges, and where its own levels pointed to a narrower gap. So a place that symmetry doesn't fix is usually taken from those bands, and is only rough.", "The change that spin–orbit coupling makes to the gap is from HSE06 made self-consistent with it.", "HSE06's band edges weren't searched for again with the coupling, so its gap with that may really be narrower.", "In our tests on 16 gaps under 4 eV, HSE06 with the coupling was 0.2 eV narrower than measured on average, and it can be 1 eV narrower in an ionic crystal.", "Coordinates of k are in the reciprocal axes of the conventional cell.", "The remaining notes are on the crystal's structure and ground state.", "r²SCAN binds monovalent Cu in halides too weakly against divalent Cu and the metal, by 0.3 to 0.5 eV for each Cu atom in our tests against measurement. So it makes the real CuCl, CuBr and CuI unstable, and halides with less Cu too stable."], "caution": "The crystal's structure or ground state is in some doubt; see the notes after the results.", "structure": {"cell": {"a": 8.187, "b": 10.737, "c": 12.988, "alpha": 111.68, "beta": 90.55, "gamma": 90.99}, "sites": [["Bi", "2i", 0.1463, 0.3991, 0.3351], ["Cu", "2i", 0.2947, 0.6795, 0.6008], ["Cu", "2i", 0.4907, 0.1751, 0.8086], ["C", "2i", 0.0313, 0.2387, 0.7877], ["C", "2i", 0.1363, 0.7946, 0.1992], ["C", "2i", 0.2266, 0.979, 0.0147], ["C", "2i", 0.2337, 0.0317, 0.4763], ["C", "2i", 0.3181, 0.0449, 0.9547], ["C", "2i", 0.3269, 0.0649, 0.5778], ["C", "2i", 0.3781, 0.6171, 0.9116], ["C", "2i", 0.4057, 0.4763, 0.8821], ["N", "2i", 0.2722, 0.8189, 0.1905], ["N", "2i", 0.3914, 0.0962, 0.9053], ["N", "2i", 0.3985, 0.0941, 0.6605], ["N", "2i", 0.429, 0.3637, 0.859], ["H", "2i", 0.0525, 0.2223, 0.7008], ["H", "2i", 0.0553, 0.3446, 0.8368], ["H", "2i", 0.1145, 0.1775, 0.8141], ["H", "2i", 0.1517, 0.1133, 0.4821], ["H", "2i", 0.1426, 0.0495, 0.0707], ["H", "2i", 0.1577, 0.8935, 0.9562], ["H", "2i", 0.1635, 0.939, 0.461], ["H", "2i", 0.3146, 0.6335, 0.8435], ["H", "2i", 0.3151, 0.0175, 0.4069], ["H", "2i", 0.3097, 0.9445, 0.0642], ["H", "2i", 0.3043, 0.6536, 0.9859], ["H", "2i", 0.4956, 0.6713, 0.9278], ["I", "2i", 0.073, 0.8543, 0.7009], ["I", "2i", 0.105, 0.3775, 0.1021], ["I", "2i", 0.1908, 0.443, 0.5983], ["I", "2i", 0.3345, 0.6616, 0.3986], ["I", "2i", 0.4394, 0.2224, 0.2848]], "relaxed_in": "r²SCAN+rVV10", "starting_structure": "a measured one from the Crystallography Open Database"}, "values": {"band_gap_eV": 3.16, "gap_type": "indirect", "valence_top_at": "near k = (0.11, 0.11, 0.22)", "conduction_bottom_at": "zone-boundary point k = (0, 0.5, −0.5)", "least_direct_gap_eV": 3.19, "least_direct_gap_at": "Γ", "band_gap_with_spin_orbit_eV": 2.14, "least_direct_gap_with_spin_orbit_eV": 2.17}, "ground_state": {"method": "r²SCAN+rVV10", "program": "dft", "energy_above_hull_meV_per_atom": 209, "band_gap_eV": 2.25, "band_gap_with_spin_orbit_eV": 1.39, "magnetic_order": "none"}, "notes_on_the_results": {"notes": ["The remaining notes are on the crystal's structure and ground state.", "Its volume ends 7% smaller than in the measured structure from which it began. The calculation leaves out thermal and zero-point expansion.", "The ground state's band edges weren't searched for again with spin–orbit coupling, so its gap with that may be too wide."]}, "run_times": {"this_property": ["HSE06 single point with band energies, 2 runs (64 atoms, 8 k-points): 1.7 min (bands at 2 k-points) and 2.4 min (bands at 6 k-points) on 32 vCPUs (Intel Xeon).", "HSE06+SOC single point with band energies (64 atoms, 8 k-points, bands at 2 k-points): 13 min on 32 vCPUs (Intel Xeon).", "Together these used 9.0 vCPU-hours."]}}